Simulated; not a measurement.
{"material": "monolayer GaTe on Ta(110)", "family": "contacts to monolayer semiconductors", "design": {"channel": "GaTe", "contact": "Ta", "face": null}, "system": "monolayer GaTe on Ta(110)", "channel": "GaTe", "contact": "Ta", "contact_structure": "bcc", "contact_face": "(110)", "method": "One unstrained sheet on a slab of the contact, relaxed in r²SCAN+rVV10 by our DFT code, with 0.1 eV of Gaussian smearing, from a structure that the learned potential PET-MAD had chosen and relaxed. The free sheet's HSE06 band edges, with spin–orbit shifts from r²SCAN in VASP, are placed by the electrostatic potential at the sheet's innermost atoms. The values are the cells' weighted mean.", "check_against_measurements": {"summary": "Against published spectra of 18 monolayers on clean conductors (such as those of Bruix et al.), hole barriers were 0.20 eV off (root mean square, and 0.64 at worst), and the change from one channel to another 0.13 eV off, while three monolayer transistors' electron barriers (Xing et al. and Liu et al.) were 0.16 to 0.63 eV under the calculated ones. The change from one contact to another is much less sure: in those spectra it was 0.23 eV off, no better than predicting no change (0.20), and in devices, mostly of thicker flakes that were calculated as one sheet, it was 0.34 eV off against 0.42, a gain that rests on one laboratory's series, with only 5 of 14 large calculated changes measured at half their size or more. One more measured contact gave no result, as its relaxation didn't settle. A later comparison, with one spectrum each of MoSSe, WSSe, PtTe₂, phosphorene, arsenene and PbI₂ (such as that of Sakano et al.), was worse: their hole barriers were 0.38 eV off (0.73 for phosphorene), and a change of channel 0.41 eV, against 0.73 for predicting none. Beyond those, only the dichalcogenides of Mo and W, PtSe₂, InSe and GaSe were compared. The other properties, the metallic compounds and most of the other contacts weren't.", "properties": {"electron barrier": {"bar": "missed, with an error of 0.23 eV in a change of contact in spectra, against 0.20 for predicting no change, though it met the bar in devices and, over all the spectra, for a change of channel", "least_change_taken_as_resolved": "0.45 eV"}, "hole barrier": {"bar": "missed, with an error of 0.23 eV in a change of contact in spectra, against 0.20 for predicting no change, though it met the bar in devices and, over all the spectra, for a change of channel", "least_change_taken_as_resolved": "0.45 eV"}}, "failed": {"a barrier's change between two contacts, against spectra": "an error in a change of 0.23 eV, against a bar of 0.40 and 0.20 for predicting no change, though it beat that against devices"}}, "limits": "This is an ideal, clean and static contact to an undoped sheet, unlike a metal that is evaporated straight onto one. The free sheet's edges are moved rigidly, which leaves out the contact's screening of the gap and the mixing of their states. Barriers read from transistors can be far lower. Only pure Fe, Co and Ni have spin, and no charge density wave is looked for, though a contact's free top layer can relax into one. The sheet can shift one thin slab's work function by up to about 0.3 eV.", "caution": "Some of these results are doubtful; see the notes after them.", "definitions": "The electron barrier is the sheet's conduction edge less the Fermi level, and the hole barrier the Fermi level less its valence edge. The spacing is between the two facing planes of atoms. The work of separation parts the two without letting either relax.", "free_sheet": {"structure": "GaSe type", "lattice_A": [4.064, 4.064], "ionisation_energy_eV": 5.626, "electron_affinity_eV": 3.504}, "values": {"electron_barrier_eV": 0.864, "hole_barrier_eV": 1.259, "work_function_of_slab_underside_eV": 4.949, "vacuum_level_change_on_adding_sheet_eV": -0.532, "rigid_work_of_separation_J_per_m2": 2.043, "spacing_between_outer_planes_A": 2.463}, "cells": [{"contact_thickness": "4 planes", "contact_strains": [0.0067, -0.0136], "area_A2": 114.42, "weight": 0.5, "values": {"electron_barrier_eV": 0.86, "hole_barrier_eV": 1.262, "work_function_of_slab_underside_eV": 4.943, "vacuum_level_change_on_adding_sheet_eV": -0.529, "rigid_work_of_separation_J_per_m2": 2.022, "spacing_between_outer_planes_A": 2.463}, "largest_force_eV_per_A": 0.019, "structure_from_learned_potential": {"cell_A": [[-2.032, 10.558, 0.0], [-10.16, -3.519, 0.0], [0.0, 0.0, 28.956]], "symbols": ["Ga", "Ga", "Te", "Te", "Ga", "Ga", "Te", "Te", "Ga", "Ga", "Te", "Te", "Ga", "Ga", "Te", "Te", "Ga", "Ga", "Te", "Te", "Ga", "Ga", "Te", "Te", "Ga", "Ga", "Te", "Te", "Ga", "Ga", "Te", "Te", "Ta", "Ta", "Ta", "Ta", "Ta", "Ta", "Ta", "Ta", "Ta", "Ta", "Ta", "Ta", "Ta", "Ta", "Ta", "Ta", "Ta", "Ta", "Ta", "Ta", "Ta", "Ta", "Ta", "Ta", "Ta", "Ta", "Ta", "Ta", "Ta", "Ta", "Ta", "Ta", "Ta", "Ta", "Ta", "Ta", "Ta", "Ta", "Ta", "Ta", "Ta", "Ta", "Ta", "Ta", "Ta", "Ta", "Ta", "Ta", "Ta", "Ta", "Ta", "Ta", "Ta", "Ta", "Ta", "Ta", "Ta", "Ta", "Ta", "Ta"], "positions_A": [[-17.814, 5.82, 20.582], [-18.448, 5.787, 18.211], [-17.822, 8.126, 21.956], [-18.11, 8.036, 16.335], [-19.782, 9.29, 20.505], [-20.138, 8.786, 18.114], [-19.988, 11.636, 21.78], [-20.405, 11.267, 16.772], [-13.908, 5.684, 20.22], [-14.25, 5.633, 17.756], [-13.778, 8.089, 21.372], [-14.255, 7.95, 16.246], [-15.98, 9.21, 20.363], [-16.152, 9.118, 17.865], [-15.87, 11.572, 21.597], [-16.301, 11.492, 16.488], [-17.976, 12.747, 20.45], [-18.364, 12.582, 18.019], [-17.819, 15.092, 21.726], [-18.515, 14.978, 16.76], [-9.759, 5.832, 20.421], [-10.148, 5.716, 17.962], [-9.783, 8.131, 21.773], [-10.58, 7.795, 16.224], [-11.665, 9.307, 20.244], [-10.762, 9.883, 18.041], [-11.79, 11.602, 21.648], [-12.502, 11.191, 16.102], [-13.808, 12.699, 20.314], [-14.101, 12.561, 17.843], [-13.886, 15.098, 21.488], [-14.251, 14.877, 16.452], [-3.652, 7.726, 13.906], [-2.432, 5.15, 13.992], [-1.252, 2.576, 13.929], [-0.032, 0.001, 13.965], [-6.466, 7.514, 13.99], [-5.272, 4.918, 13.874], [-4.085, 2.313, 14.097], [-2.894, -0.296, 13.859], [-9.265, 7.259, 13.851], [-8.118, 4.672, 13.994], [-6.912, 2.132, 13.873], [-5.706, -0.524, 13.894], [-10.951, 4.503, 13.891], [-9.726, 1.97, 13.836], [-8.545, -0.675, 13.943], [-2.845, 9.15, 11.638], [-1.626, 6.57, 11.638], [-10.566, 0.469, 11.638], [-9.347, -2.112, 11.638], [-5.689, 8.916, 11.638], [-4.47, 6.335, 11.638], [-3.251, 3.754, 11.638], [-2.032, 1.173, 11.638], [-6.502, -1.877, 11.638], [-7.315, 6.1, 11.638], [-6.096, 3.519, 11.638], [-4.877, 0.938, 11.638], [-10.16, 5.866, 11.638], [-8.94, 3.285, 11.638], [-7.721, 0.704, 11.638], [0.0, 0.0, 9.231], [-10.972, 4.458, 9.231], [-9.753, 1.877, 9.231], [-8.534, -0.704, 9.231], [-2.845, -0.235, 9.231], [-3.658, 7.743, 9.231], [-2.438, 5.162, 9.231], [-1.219, 2.581, 9.231], [-5.689, -0.469, 9.231], [-6.502, 7.508, 9.231], [-5.283, 4.927, 9.231], [-4.064, 2.346, 9.231], [-9.347, 7.273, 9.231], [-8.128, 4.692, 9.231], [-6.908, 2.112, 9.231], [-9.347, -2.112, 7.0], [-10.16, 5.866, 7.0], [-8.94, 3.285, 7.0], [-7.721, 0.704, 7.0], [-2.032, 1.173, 7.0], [-2.845, 9.15, 7.0], [-1.626, 6.57, 7.0], [-10.566, 0.469, 7.0], [-4.877, 0.938, 7.0], [-5.689, 8.916, 7.0], [-4.47, 6.335, 7.0], [-3.251, 3.754, 7.0], [-6.502, -1.877, 7.0], [-7.315, 6.1, 7.0], [-6.096, 3.519, 7.0]]}, "structure_after_dft": {"cell_A": [[-2.032, 10.558, 0.0], [-10.16, -3.519, 0.0], [0.0, 0.0, 28.956]], "symbols": ["Ga", "Ga", "Te", "Te", "Ga", "Ga", "Te", "Te", "Ga", "Ga", "Te", "Te", "Ga", "Ga", "Te", "Te", "Ga", "Ga", "Te", "Te", "Ga", "Ga", "Te", "Te", "Ga", "Ga", "Te", "Te", "Ga", "Ga", "Te", "Te", "Ta", "Ta", "Ta", "Ta", "Ta", "Ta", "Ta", "Ta", "Ta", "Ta", "Ta", "Ta", "Ta", "Ta", "Ta", "Ta", "Ta", "Ta", "Ta", "Ta", "Ta", "Ta", "Ta", "Ta", "Ta", "Ta", "Ta", "Ta", "Ta", "Ta", "Ta", "Ta", "Ta", "Ta", "Ta", "Ta", "Ta", "Ta", "Ta", "Ta", "Ta", "Ta", "Ta", "Ta", "Ta", "Ta", "Ta", "Ta", "Ta", "Ta", "Ta", "Ta", "Ta", "Ta", "Ta", "Ta", "Ta", "Ta", "Ta", "Ta"], "positions_A": [[-17.772, 5.734, 20.533], [-18.395, 5.741, 18.165], [-17.817, 8.083, 21.798], [-18.103, 8.012, 16.379], [-19.805, 9.26, 20.435], [-20.187, 8.793, 18.046], [-19.948, 11.574, 21.747], [-20.383, 11.224, 16.673], [-13.897, 5.629, 20.166], [-14.297, 5.617, 17.708], [-13.784, 8.016, 21.341], [-14.232, 7.975, 16.188], [-15.926, 9.173, 20.279], [-16.122, 9.159, 17.798], [-15.836, 11.515, 21.531], [-16.332, 11.529, 16.478], [-17.939, 12.705, 20.416], [-18.432, 12.593, 18.006], [-17.785, 15.036, 21.7], [-18.528, 14.946, 16.665], [-9.698, 5.777, 20.393], [-10.049, 5.706, 17.932], [-9.754, 8.072, 21.714], [-10.581, 7.778, 16.238], [-11.689, 9.218, 20.206], [-10.7, 9.86, 18.064], [-11.779, 11.541, 21.588], [-12.538, 11.174, 16.067], [-13.781, 12.634, 20.256], [-14.126, 12.592, 17.798], [-13.855, 15.044, 21.392], [-14.25, 14.907, 16.429], [-3.648, 7.739, 13.927], [-2.438, 5.153, 14.002], [-1.24, 2.569, 13.906], [-0.023, 0.012, 13.994], [-6.461, 7.509, 13.893], [-5.286, 4.933, 13.895], [-4.072, 2.332, 14.089], [-2.881, -0.313, 13.852], [-9.284, 7.274, 13.86], [-8.124, 4.679, 13.914], [-6.9, 2.118, 13.92], [-5.718, -0.514, 13.922], [-10.951, 4.489, 13.895], [-9.708, 1.966, 13.832], [-8.543, -0.68, 13.991], [-2.845, 9.15, 11.628], [-1.626, 6.57, 11.628], [-10.566, 0.469, 11.628], [-9.347, -2.112, 11.628], [-5.689, 8.916, 11.628], [-4.47, 6.335, 11.628], [-3.251, 3.754, 11.628], [-2.032, 1.173, 11.628], [-6.502, -1.877, 11.628], [-7.315, 6.1, 11.628], [-6.096, 3.519, 11.628], [-4.877, 0.938, 11.628], [-10.16, 5.866, 11.628], [-8.94, 3.285, 11.628], [-7.721, 0.704, 11.628], [0.0, 0.0, 9.293], [-10.972, 4.458, 9.293], [-9.753, 1.877, 9.293], [-8.534, -0.704, 9.293], [-2.845, -0.235, 9.293], [-3.658, 7.743, 9.293], [-2.438, 5.162, 9.293], [-1.219, 2.581, 9.293], [-5.689, -0.469, 9.293], [-6.502, 7.508, 9.293], [-5.283, 4.927, 9.293], [-4.064, 2.346, 9.293], [-9.347, 7.273, 9.293], [-8.128, 4.692, 9.293], [-6.908, 2.112, 9.293], [-9.347, -2.112, 7.054], [-10.16, 5.866, 7.054], [-8.94, 3.285, 7.054], [-7.721, 0.704, 7.054], [-2.032, 1.173, 7.054], [-2.845, 9.15, 7.054], [-1.626, 6.57, 7.054], [-10.566, 0.469, 7.054], [-4.877, 0.938, 7.054], [-5.689, 8.916, 7.054], [-4.47, 6.335, 7.054], [-3.251, 3.754, 7.054], [-6.502, -1.877, 7.054], [-7.315, 6.1, 7.054], [-6.096, 3.519, 7.054]]}}, {"contact_thickness": "5 planes", "contact_strains": [0.0067, -0.0136], "area_A2": 114.42, "weight": 0.5, "values": {"electron_barrier_eV": 0.867, "hole_barrier_eV": 1.256, "work_function_of_slab_underside_eV": 4.955, "vacuum_level_change_on_adding_sheet_eV": -0.534, "rigid_work_of_separation_J_per_m2": 2.064, "spacing_between_outer_planes_A": 2.462}, "largest_force_eV_per_A": 0.023, "structure_from_learned_potential": {"cell_A": [[-2.032, 10.558, 0.0], [-10.16, -3.519, 0.0], [0.0, 0.0, 31.309]], "symbols": ["Ga", "Ga", "Te", "Te", "Ga", "Ga", "Te", "Te", "Ga", "Ga", "Te", "Te", "Ga", "Ga", "Te", "Te", "Ga", "Ga", "Te", "Te", "Ga", "Ga", "Te", "Te", "Ga", "Ga", "Te", "Te", "Ga", "Ga", "Te", "Te", "Ta", "Ta", "Ta", "Ta", "Ta", "Ta", "Ta", "Ta", "Ta", "Ta", "Ta", "Ta", "Ta", "Ta", "Ta", "Ta", "Ta", "Ta", "Ta", "Ta", "Ta", "Ta", "Ta", "Ta", "Ta", "Ta", "Ta", "Ta", "Ta", "Ta", "Ta", "Ta", "Ta", "Ta", "Ta", "Ta", "Ta", "Ta", "Ta", "Ta", "Ta", "Ta", "Ta", "Ta", "Ta", "Ta", "Ta", "Ta", "Ta", "Ta", "Ta", "Ta", "Ta", "Ta", "Ta", "Ta", "Ta", "Ta", "Ta", "Ta", "Ta", "Ta", "Ta", "Ta", "Ta", "Ta", "Ta", "Ta", "Ta", "Ta", "Ta", "Ta", "Ta", "Ta", "Ta"], "positions_A": [[-17.83, 5.838, 22.93], [-18.451, 5.796, 20.555], [-17.84, 8.141, 24.309], [-18.117, 8.036, 18.693], [-19.802, 9.304, 22.858], [-20.155, 8.792, 20.467], [-20.004, 11.651, 24.132], [-20.404, 11.271, 19.127], [-13.922, 5.694, 22.57], [-14.253, 5.635, 20.104], [-13.797, 8.101, 23.716], [-14.259, 7.956, 18.605], [-16.0, 9.226, 22.713], [-16.16, 9.126, 20.216], [-15.887, 11.583, 23.959], [-16.31, 11.496, 18.842], [-17.988, 12.758, 22.806], [-18.368, 12.591, 20.375], [-17.836, 15.106, 24.075], [-18.516, 14.981, 19.108], [-9.776, 5.843, 22.773], [-10.154, 5.711, 20.313], [-9.798, 8.144, 24.119], [-10.582, 7.791, 18.578], [-11.683, 9.319, 22.593], [-10.768, 9.884, 20.392], [-11.808, 11.612, 24.0], [-12.504, 11.192, 18.461], [-13.83, 12.71, 22.672], [-14.114, 12.557, 20.199], [-13.902, 15.111, 23.846], [-14.253, 14.874, 18.808], [-3.653, 7.725, 16.26], [-2.432, 5.148, 16.344], [-1.252, 2.575, 16.285], [-0.034, -0.001, 16.317], [-6.468, 7.512, 16.34], [-5.274, 4.917, 16.226], [-4.085, 2.312, 16.449], [-2.895, -0.296, 16.216], [-9.266, 7.258, 16.202], [-8.118, 4.674, 16.347], [-6.913, 2.133, 16.228], [-5.708, -0.522, 16.247], [-10.951, 4.502, 16.244], [-9.726, 1.968, 16.193], [-8.547, -0.676, 16.297], [-2.845, 9.15, 13.997], [-1.626, 6.57, 13.997], [-10.566, 0.469, 13.997], [-9.347, -2.112, 13.997], [-5.689, 8.916, 13.997], [-4.47, 6.335, 13.997], [-3.251, 3.754, 13.997], [-2.032, 1.173, 13.997], [-6.502, -1.877, 13.997], [-7.315, 6.1, 13.997], [-6.096, 3.519, 13.997], [-4.877, 0.938, 13.997], [-10.16, 5.866, 13.997], [-8.94, 3.285, 13.997], [-7.721, 0.704, 13.997], [0.0, 0.0, 11.621], [-10.972, 4.458, 11.621], [-9.753, 1.877, 11.621], [-8.534, -0.704, 11.621], [-2.845, -0.235, 11.621], [-3.658, 7.743, 11.621], [-2.438, 5.162, 11.621], [-1.219, 2.581, 11.621], [-5.689, -0.469, 11.621], [-6.502, 7.508, 11.621], [-5.283, 4.927, 11.621], [-4.064, 2.346, 11.621], [-9.347, 7.273, 11.621], [-8.128, 4.692, 11.621], [-6.908, 2.112, 11.621], [-9.347, -2.112, 9.225], [-10.16, 5.866, 9.225], [-8.94, 3.285, 9.225], [-7.721, 0.704, 9.225], [-2.032, 1.173, 9.225], [-2.845, 9.15, 9.225], [-1.626, 6.57, 9.225], [-10.566, 0.469, 9.225], [-4.877, 0.938, 9.225], [-5.689, 8.916, 9.225], [-4.47, 6.335, 9.225], [-3.251, 3.754, 9.225], [-6.502, -1.877, 9.225], [-7.315, 6.1, 9.225], [-6.096, 3.519, 9.225], [-8.534, -0.704, 7.0], [-9.347, 7.273, 7.0], [-8.128, 4.692, 7.0], [-6.908, 2.112, 7.0], [-1.219, 2.581, 7.0], [0.0, 0.0, 7.0], [-10.972, 4.458, 7.0], [-9.753, 1.877, 7.0], [-4.064, 2.346, 7.0], [-2.845, -0.235, 7.0], [-3.658, 7.743, 7.0], [-2.438, 5.162, 7.0], [-5.689, -0.469, 7.0], [-6.502, 7.508, 7.0], [-5.283, 4.927, 7.0]]}, "structure_after_dft": {"cell_A": [[-2.032, 10.558, 0.0], [-10.16, -3.519, 0.0], [0.0, 0.0, 31.309]], "symbols": ["Ga", "Ga", "Te", "Te", "Ga", "Ga", "Te", "Te", "Ga", "Ga", "Te", "Te", "Ga", "Ga", "Te", "Te", "Ga", "Ga", "Te", "Te", "Ga", "Ga", "Te", "Te", "Ga", "Ga", "Te", "Te", "Ga", "Ga", "Te", "Te", "Ta", "Ta", "Ta", "Ta", "Ta", "Ta", "Ta", "Ta", "Ta", "Ta", "Ta", "Ta", "Ta", "Ta", "Ta", "Ta", "Ta", "Ta", "Ta", "Ta", "Ta", "Ta", "Ta", "Ta", "Ta", "Ta", "Ta", "Ta", "Ta", "Ta", "Ta", "Ta", "Ta", "Ta", "Ta", "Ta", "Ta", "Ta", "Ta", "Ta", "Ta", "Ta", "Ta", "Ta", "Ta", "Ta", "Ta", "Ta", "Ta", "Ta", "Ta", "Ta", "Ta", "Ta", "Ta", "Ta", "Ta", "Ta", "Ta", "Ta", "Ta", "Ta", "Ta", "Ta", "Ta", "Ta", "Ta", "Ta", "Ta", "Ta", "Ta", "Ta", "Ta", "Ta", "Ta"], "positions_A": [[-17.795, 5.744, 22.867], [-18.404, 5.758, 20.492], [-17.837, 8.093, 24.132], [-18.109, 8.027, 18.707], [-19.824, 9.28, 22.777], [-20.186, 8.829, 20.381], [-19.971, 11.592, 24.094], [-20.398, 11.252, 19.01], [-13.916, 5.639, 22.512], [-14.311, 5.617, 20.052], [-13.799, 8.033, 23.673], [-14.237, 7.977, 18.537], [-15.945, 9.188, 22.618], [-16.132, 9.165, 20.137], [-15.858, 11.525, 23.881], [-16.342, 11.541, 18.828], [-17.958, 12.72, 22.765], [-18.446, 12.616, 20.353], [-17.81, 15.055, 24.044], [-18.542, 14.96, 18.989], [-9.728, 5.784, 22.744], [-10.069, 5.706, 20.284], [-9.78, 8.089, 24.046], [-10.583, 7.784, 18.586], [-11.708, 9.238, 22.53], [-10.708, 9.894, 20.395], [-11.796, 11.554, 23.924], [-12.55, 11.185, 18.414], [-13.806, 12.647, 22.605], [-14.136, 12.603, 20.145], [-13.881, 15.053, 23.75], [-14.258, 14.913, 18.77], [-3.649, 7.742, 16.267], [-2.445, 5.154, 16.336], [-1.244, 2.571, 16.253], [-0.02, 0.016, 16.336], [-6.458, 7.505, 16.228], [-5.285, 4.934, 16.246], [-4.081, 2.334, 16.432], [-2.884, -0.307, 16.197], [-9.287, 7.275, 16.212], [-8.123, 4.677, 16.253], [-6.908, 2.115, 16.249], [-5.716, -0.516, 16.267], [-10.956, 4.492, 16.237], [-9.709, 1.964, 16.177], [-8.536, -0.677, 16.333], [-2.845, 9.15, 13.969], [-1.626, 6.57, 13.969], [-10.566, 0.469, 13.969], [-9.347, -2.112, 13.969], [-5.689, 8.916, 13.969], [-4.47, 6.335, 13.969], [-3.251, 3.754, 13.969], [-2.032, 1.173, 13.969], [-6.502, -1.877, 13.969], [-7.315, 6.1, 13.969], [-6.096, 3.519, 13.969], [-4.877, 0.938, 13.969], [-10.16, 5.866, 13.969], [-8.94, 3.285, 13.969], [-7.721, 0.704, 13.969], [0.0, 0.0, 11.643], [-10.972, 4.458, 11.643], [-9.753, 1.877, 11.643], [-8.534, -0.704, 11.643], [-2.845, -0.235, 11.643], [-3.658, 7.743, 11.643], [-2.438, 5.162, 11.643], [-1.219, 2.581, 11.643], [-5.689, -0.469, 11.643], [-6.502, 7.508, 11.643], [-5.283, 4.927, 11.643], [-4.064, 2.346, 11.643], [-9.347, 7.273, 11.643], [-8.128, 4.692, 11.643], [-6.908, 2.112, 11.643], [-9.347, -2.112, 9.3], [-10.16, 5.866, 9.3], [-8.94, 3.285, 9.3], [-7.721, 0.704, 9.3], [-2.032, 1.173, 9.3], [-2.845, 9.15, 9.3], [-1.626, 6.57, 9.3], [-10.566, 0.469, 9.3], [-4.877, 0.938, 9.3], [-5.689, 8.916, 9.3], [-4.47, 6.335, 9.3], [-3.251, 3.754, 9.3], [-6.502, -1.877, 9.3], [-7.315, 6.1, 9.3], [-6.096, 3.519, 9.3], [-8.534, -0.704, 7.071], [-9.347, 7.273, 7.071], [-8.128, 4.692, 7.071], [-6.908, 2.112, 7.071], [-1.219, 2.581, 7.071], [0.0, 0.0, 7.071], [-10.972, 4.458, 7.071], [-9.753, 1.877, 7.071], [-4.064, 2.346, 7.071], [-2.845, -0.235, 7.071], [-3.658, 7.743, 7.071], [-2.438, 5.162, 7.071], [-5.689, -0.469, 7.071], [-6.502, 7.508, 7.071], [-5.283, 4.927, 7.071]]}}], "notes_on_the_results": {"notes": ["in the first cell, the atoms of the sheet's lowest plane lie from 2.14 to 2.75 Å over the contact's top plane, and the barriers are means over places that differ by up to 0.40 eV", "in the second cell, the atoms of the sheet's lowest plane lie from 2.15 to 2.74 Å over the contact's top plane, and the barriers are means over places that differ by up to 0.40 eV", "a bond in the sheet has changed by over 10%, so the barriers only say where the free sheet's edges would lie"]}, "run_times": ["starting structure from the learned potential PET-MAD, 2 runs (92 to 107 atoms): 78 to 138 s each on 16 vCPUs (AMD EPYC).", "r²SCAN+rVV10 relaxation in our DFT code (92 atoms): 785 s on 16 vCPUs (AMD EPYC).", "r²SCAN+rVV10 single point in our DFT code, 2 runs (92 to 107 atoms): 245 to 274 s each on 60 vCPUs (AMD EPYC).", "r²SCAN+rVV10 single points on the whole and its two parts in our DFT code (92 atoms): 338 s on 16 vCPUs (AMD EPYC).", "r²SCAN+rVV10 relaxation in our DFT code (107 atoms): 1,972 s on 60 vCPUs (Intel Xeon).", "r²SCAN+rVV10 single points on the whole and its two parts in our DFT code (107 atoms): 956 s on 60 vCPUs (Intel Xeon)."]}